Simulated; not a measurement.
{"series": "Capture at the (-2/-3) level of Zn_Ga in wurtzite GaN, alone and with a neighbouring defect", "what_changes": "the neighbour", "about": "These values are gathered from the members' own records, and the series may have further members that aren't given here. A pair of members is compared in the methods that have both. The methods disagree on it if two put it in opposite orders, each by more than any stated margin, and it's otherwise too close to tell if one is within that margin. Signs are counted likewise. A percentage is null where the mean size is within the margin. Agreement between methods doesn't show that they're right.", "quantities": [{"quantity": "the level above the valence band, in eV", "methods_and_checks": ["DFT, in supercells of 120 to 224 sites, with the screened hybrid HSE06, r²SCAN with 1/ε∞ of exact exchange (DD-r²SCAN), the middle-range hybrid HISS and plain r²SCAN. Each has its own band edges and its own curves, along the line between the two charges' minima. A small v is a vacancy. HSE06's levels passed their lab check, missing 55 measured ones, mostly in Si, Ge and GaN, by 0.13 eV on average (10% of the gap), while HISS's and r²SCAN's failed it. HSE06's differences within a host missed by 0.14 eV, nearly their own mean size, its only three in oxides were about 0.4 eV too shallow, and no gate oxide or silicon nitride was checked."], "members": [{"member": "Zn_Ga–v_Ga", "note": "Its own record has further notes.", "HSE06": 2.22, "DD-r²SCAN": 2.52, "HISS": 2.67, "r²SCAN": 1.73}, {"member": "Li_Ga–Zn_Ga", "note": "Its own record has further notes.", "HSE06": 2.0, "DD-r²SCAN": 2.3, "HISS": 2.46, "r²SCAN": 1.54}], "agreement": {"margin": 0.03, "all methods": {"on_each_member's_sign": {"agree": 2, "disagree": 0}, "on_each_pair's_order": {"agree": 1, "disagree": 0}}, "DD-r²SCAN against HSE06": {"on_each_member's_sign": {"agree": 2, "disagree": 0}, "on_each_pair's_order": {"agree": 1, "disagree": 0}, "mean_difference": 0.3, "mean_absolute_difference_as_percent_of_the_mean_size": 14.2, "mean_absolute_difference_in_changes_between_members_as_percent_of_their_mean_size": 0.0}, "HISS against HSE06": {"on_each_member's_sign": {"agree": 2, "disagree": 0}, "on_each_pair's_order": {"agree": 1, "disagree": 0}, "mean_difference": 0.455, "mean_absolute_difference_as_percent_of_the_mean_size": 21.6, "mean_absolute_difference_in_changes_between_members_as_percent_of_their_mean_size": 4.5}, "r²SCAN against HSE06": {"on_each_member's_sign": {"agree": 2, "disagree": 0}, "on_each_pair's_order": {"agree": 1, "disagree": 0}, "mean_difference": -0.475, "mean_absolute_difference_as_percent_of_the_mean_size": 22.5, "mean_absolute_difference_in_changes_between_members_as_percent_of_their_mean_size": 13.6}}}, {"quantity": "the mean of the two charges' relaxation energies, in eV", "methods_and_checks": ["DFT, in supercells of 120 to 224 sites, with the screened hybrid HSE06, r²SCAN with 1/ε∞ of exact exchange (DD-r²SCAN), the middle-range hybrid HISS and plain r²SCAN. Each has its own band edges and its own curves, along the line between the two charges' minima. A small v is a vacancy. These missed their lab check: 20 in HSE06, mostly in GaN, were too large by 0.17 eV on average (53% of their mean), as an offset and not a factor, though changes within a host were good to 28%."], "members": [{"member": "Zn_Ga–v_Ga", "note": "Its own record has further notes.", "HSE06": 0.6, "DD-r²SCAN": 0.64, "HISS": 0.72, "r²SCAN": 0.44}, {"member": "Li_Ga–Zn_Ga", "note": "Its own record has further notes.", "HSE06": 0.68, "DD-r²SCAN": 0.71, "HISS": 0.81, "r²SCAN": 0.5}], "agreement": {"margin": 0.03, "all methods": {"on_each_member's_sign": {"agree": 2, "disagree": 0}, "on_each_pair's_order": {"agree": 1, "disagree": 0}}, "DD-r²SCAN against HSE06": {"on_each_member's_sign": {"agree": 2, "disagree": 0}, "on_each_pair's_order": {"agree": 1, "disagree": 0}, "mean_difference": 0.035, "mean_absolute_difference_as_percent_of_the_mean_size": 5.5, "mean_absolute_difference_in_changes_between_members_as_percent_of_their_mean_size": 12.5}, "HISS against HSE06": {"on_each_member's_sign": {"agree": 2, "disagree": 0}, "on_each_pair's_order": {"agree": 1, "disagree": 0}, "mean_difference": 0.125, "mean_absolute_difference_as_percent_of_the_mean_size": 19.5, "mean_absolute_difference_in_changes_between_members_as_percent_of_their_mean_size": 12.5}, "r²SCAN against HSE06": {"on_each_member's_sign": {"agree": 2, "disagree": 0}, "on_each_pair's_order": {"agree": 1, "disagree": 0}, "mean_difference": -0.17, "mean_absolute_difference_as_percent_of_the_mean_size": 26.6, "mean_absolute_difference_in_changes_between_members_as_percent_of_their_mean_size": 25.0}}}, {"quantity": "the classical barrier to capturing an electron, in eV, where the level is in the gap and the curves give one under 2.5", "methods_and_checks": ["DFT, in supercells of 120 to 224 sites, with the screened hybrid HSE06, r²SCAN with 1/ε∞ of exact exchange (DD-r²SCAN), the middle-range hybrid HISS and plain r²SCAN. Each has its own band edges and its own curves, along the line between the two charges' minima. A small v is a vacancy. These missed their lab check: half of 16 in HSE06 were 0.12 to 2.3 eV where the measured activation energy is under 0.09, so a high one doesn't show that the real capture is slow."], "members": [{"member": "Zn_Ga–v_Ga", "note": "Its own record has further notes. HSE06's and r²SCAN's rest on an extended curve.", "HSE06": 0.05, "DD-r²SCAN": 0.09, "r²SCAN": 0.01}, {"member": "Li_Ga–Zn_Ga", "note": "Its own record has further notes.", "HSE06": 0.07, "r²SCAN": 0.03}]}, {"quantity": "the classical barrier to capturing a hole, in eV, where the level is in the gap and the curves give one under 2.5", "methods_and_checks": ["DFT, in supercells of 120 to 224 sites, with the screened hybrid HSE06, r²SCAN with 1/ε∞ of exact exchange (DD-r²SCAN), the middle-range hybrid HISS and plain r²SCAN. Each has its own band edges and its own curves, along the line between the two charges' minima. A small v is a vacancy. These missed their lab check: half of 16 in HSE06 were 0.12 to 2.3 eV where the measured activation energy is under 0.09, so a high one doesn't show that the real capture is slow."], "members": [{"member": "Zn_Ga–v_Ga", "note": "Its own record has further notes. HSE06's, DD-r²SCAN's, HISS's and r²SCAN's rest on an extended curve."}, {"member": "Li_Ga–Zn_Ga", "note": "Its own record has further notes. HSE06's, DD-r²SCAN's and HISS's rest on an extended curve."}]}]}